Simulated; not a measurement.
{"formula": "Rb2VTe2S", "space_group": "P-1", "property": "relaxed structure and formation energy", "method": {"name": "r²SCAN+rVV10", "program": "dft"}, "notes": ["The values with spin–orbit coupling rest on a further run, with no atom moved. All the others leave it out.", "The hull is built from a list of measured and predicted phases of these elements, in the same method. Most of those were relaxed by a learned potential and then loosely by DFT, which in a few left the potential's cell as it was.", "In our tests the cohesive energies of 22 transition metals missed by 0.4 eV per atom on average, and a compound carries its elements' errors in proportion.", "A label such as Rb1 counts that element's sites, in the structure's order.", "The formation energy is relative to bcc Rb, bcc V, trigonal Te and orthorhombic S₈.", "Our list of phases has no other structure of this formula, so none was compared.", "Without spin–orbit coupling, a narrow gap in r²SCAN+rVV10 of a compound of Sb, Te, Hg or Tl can be too wide as well as too narrow."], "structure": {"cell": {"a": 7.319, "b": 7.844, "c": 8.868, "alpha": 76.21, "beta": 68.84, "gamma": 69.28}, "sites": [["Rb", "2i", 0.0817, 0.1719, 0.1706], ["Rb", "2i", 0.3414, 0.5809, 0.3172], ["V", "2i", 0.3914, 0.0415, 0.6527], ["Te", "2i", 0.1604, 0.3522, 0.7294], ["Te", "2i", 0.3949, 0.8131, 0.9019], ["S", "2i", 0.2925, 0.9459, 0.4863]], "relaxed_in": "r²SCAN+rVV10", "before_relaxation": {"source": "a calculated one from the Open Quantum Materials Database", "space_group": "P-1", "cell": {"a": 7.474, "b": 8.067, "c": 9.022, "alpha": 77.03, "beta": 69.38, "gamma": 68.87}, "sites": [["Rb", "2i", 0.0997, 0.1815, 0.1538], ["Rb", "2i", 0.3286, 0.5902, 0.314], ["V", "2i", 0.3913, 0.0421, 0.6486], ["Te", "2i", 0.178, 0.3534, 0.7208], ["Te", "2i", 0.3793, 0.8165, 0.8917], ["S", "2i", 0.2916, 0.9635, 0.4766]]}}, "values": {"formation_energy_eV_per_atom": -1.066, "energy_above_hull_meV_per_atom": 68, "cohesive_energy_eV_per_atom": 3.51, "band_gap_eV": 0.86, "gap_is_direct": false, "least_direct_gap_eV": 0.93, "density_g_per_cm3": 3.84, "volume_Å3_per_atom": 36.71, "magnetic_order": "none", "list_of_orders": [{"order": "spins opposed in all of the V–V pairs at 2.90 Å, none at 6.85 Å and none at 7.46 Å (0.5 μB on V)", "energy_meV_per_magnetic_atom": -30}, {"order": "spins opposed in all of the V–V pairs at 2.90 Å, all at 6.85 Å and all at 7.46 Å (0.5 μB on V)", "energy_meV_per_magnetic_atom": -30}, {"order": "spins opposed in all of the V–V pairs at 2.90 Å, none at 6.85 Å and all at 7.46 Å (0.5 μB on V)", "energy_meV_per_magnetic_atom": -30}, {"order": "spins opposed in all of the V–V pairs at 2.90 Å, all at 6.85 Å and none at 7.46 Å (0.5 μB on V)", "energy_meV_per_magnetic_atom": -30}, {"order": "parallel spins (1.0 μB on V)", "energy_meV_per_magnetic_atom": 0}], "formation_energy_with_spin_orbit_eV_per_atom": -1.064, "band_gap_with_spin_orbit_eV": 0.85, "least_direct_gap_with_spin_orbit_eV": 0.92, "dimensions_of_bonding": 3, "is_polar": false, "nearest_neighbours_Å": {"V–S": 2.22, "V–Te": 2.49, "Rb–S": 3.39}, "neighbours": {"Rb1": "2 S at 3.47 and 3.49 Å and 5 Te at 3.68 to 3.74 Å", "Rb2": "1 S at 3.39 Å and 5 Te at 3.60 to 3.73 Å", "V": "2 S at 2.22 Å (105° apart), 2 Te at 2.49 and 2.51 Å and 1 V at 2.70 Å [VS₂Te₂ tetrahedron, angles 105 to 111°]", "Te1": "1 V at 2.51 Å and 5 Rb at 3.66 to 3.74 Å", "Te2": "1 V at 2.49 Å and 5 Rb at 3.60 to 3.73 Å", "S": "2 V at 2.22 Å (75° apart) and 3 Rb (1 at 3.39, 1 at 3.47 and 1 at 3.49 Å)"}, "lowest_mixture_of_other_formulas": [{"formula": "Rb2Te2", "space_group": "Pbam", "share_of_atoms": 0.667, "formation_energy_eV_per_atom": -1.033, "structure_is_from": "the Materials Project"}, {"formula": "VS", "space_group": "P6_3/mmc", "share_of_atoms": 0.333, "formation_energy_eV_per_atom": -1.338, "structure_is_from": "the Materials Project"}], "energy_above_that_mixture_meV_per_atom": 68}, "notes_on_the_results": {"notes": ["DFT reaches this structure both by itself and after a learned potential has taken the relaxation's first steps. No distortion of lower symmetry was looked for, except any that an order of spins or orbitals brings, so the crystal may be unstable against one.", "Through its 2 Te and 2 S, V shares an edge with 1 V. That count leaves out Rb.", "No state is clearly lower than this one, of those found from 17 collinear starts. The list's distances and energies, per V, are from rougher runs with fewer k-points, on the structure relaxed from parallel spins. With the two compared states relaxed and with the full k-points, this state lies 68 meV per V below parallel spins. The list leaves out further states, from −9.4 up.", "The band gap is indirect, from the zone-boundary point k = (0.5, 0.5, 0.5) to Γ. The least direct gap lies at the zone-boundary point k = (0.5, 0, 0.5). Here k is in the reciprocal axes of the conventional cell."], "on_the_method": {"known_error": "On compounds with a large volume per atom in our tests, it missed measured formation enthalpies by 0.06 eV per atom and volumes by 1.7% on average. Its competing phases and elements may have used any of our builds. Put on one zero, their energies agreed within 0.13 meV per atom in nine of ten, but about one magnetic run in fifty ended in another state."}}, "run_times": {"relaxation_and_ground_state": ["The learned potential PET-OMat, first guess at the structure, which DFT may not use (12 atoms): 12 s on 4 vCPUs (AMD EPYC).", "r²SCAN+rVV10 single point, 23 runs (spin-polarised): from 6 s (12 atoms, 36 k-points, light settings) to 41 s (24 atoms, 16 k-points, light settings) on 16 vCPUs, summing to 7.9 min.", "r²SCAN+rVV10 single point, 2 runs (12 atoms, 36 k-points): 19 s (light settings) and 31 s on 4 vCPUs (Intel Xeon).", "r²SCAN+rVV10 relaxation, 8 runs: from 20 s (12 atoms, 48 k-points, 9 steps) to 2.8 min (24 atoms, 24 k-points, spin-polarised, 11 steps) on 16 vCPUs, summing to 8.2 min.", "r²SCAN+rVV10 single point with band energies, 2 runs (12 atoms, 60 k-points): 12 s (bands at 60 k-points) and 31 s (bands at 179 k-points) on 16 vCPUs.", "r²SCAN+rVV10+SOC single point with band energies (12 atoms, 36 k-points, bands at 14 k-points): 34 s on 16 vCPUs (Intel Xeon).", "Together these used 4.7 vCPU-hours."]}}